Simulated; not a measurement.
{"stack_from_the_bottom_up": "Si-terminated CoSi2(111) | about 15 O atoms per nm² | Si-terminated CoSi2(111)", "subject": "The electrical resistance and the adhesion of a join that holds foreign atoms, such as an etch, a precursor or the air leaves, as at the floor of a via in a chip's wiring.", "series": ["Conductors on both sides of about 15 O atoms per nm² (what changes is the conductor)", "O between two crystals of Si-terminated CoSi2(111) (what changes is its amount)"], "method": {"structure": "Plane-wave PAW r²SCAN in our DFT code, at 0 K, with a smooth cutoff centred on 540 eV and no spin–orbit coupling. The slab has 144 atoms and 61 Å², with vacuum beyond it and a dipole correction. Its crystals share one plane lattice, at which each bulk was relaxed along the normal. Each lead's outer planes keep that bulk's spacing, and the upper ones move as one block. The rest was relaxed with 14 k-points in the plane and 0.2 eV of Gaussian smearing, without spin.", "search": "The learned potentials PET-MAD-XS and PET-MAD proposed forms, in 1,710 relaxations and short anneals. Those varied each crystal's translation and twin, the foreign atoms' places, those of a compound's unlike atoms, and the number of each lead's atoms at its face (by whole formula units), which come from or go to its bulk. 2 of 4 independent searches ended within 0.01 J/m² of PET-MAD's lowest. r²SCAN relaxed 14 forms, and the lowest that kept both leads' crystals whole is given. The faces, their orientation and the repeat were chosen, and the foreign atoms were kept at the join and from forming a gas's molecules, so their loss wasn't tried.", "resistance": "Landauer transmission at zero bias between two semi-infinite perfect crystals, from plane-wave PAW DFT in our DFT code, in r²SCAN, PBEsol and LAK (the meta-GGA of Lebeda, Aschebrock and Kümmel), all on one structure. The junction's potential comes from a slab of 234 atoms, with about 15 Å or more of each crystal, k-points that span 38 Å or more, a Gaussian smearing of 0.1 eV and no search for lower electronic states. Each crystal's potential comes from a bulk run of its own. The plane waves fade out smoothly around 540 eV in r²SCAN, 510 eV in PBEsol and 570 eV in LAK. The conductance per area, G, is averaged over the electrons' energies at 300 K, with the atoms at rest, and is summed over 82 inequivalent k-points in r²SCAN, on a fixed mesh of 16×10. With G₁ and G₂ the perfect crystals' ballistic conductances, the specific resistance is 1/G − (1/G₁ + 1/G₂)/2, a formula that takes the arriving electrons' directions to be randomised. 1 fΩ m² is 10⁻¹⁵ Ω m².", "adhesion": "The work of separation is the least that was found for a cut at the join, with the foreign atoms free to take any place on either face, so a fast crack may need more. The leads' atoms only relax after each such move, though that can rebuild a face. None comes from or goes to the bulk on parting, so the faces keep any vacancies of the join. The potentials relaxed 989 partings, and r²SCAN their best 5. Those came from two independent searches, whose works differed by 0.04 J/m² (3.5%). They tried other places for the foreign atoms only in cuts that ran among them or within about a plane of the nearest, though then from any depth, and only relaxed the other cuts. The given work takes the lower half of one of those partings and the upper half of another, which together have the stack's atoms, and need 0.12 J/m² (9%) less than any one parting on the relaxations' k-points. Each half keeps the stack's plane lattice, and was shaken and relaxed by r²SCAN, with no other search for reconstructions. The energies are single points with 28 k-points and 0.15 eV of smearing, extrapolated to none, each with a search for lower electronic states, which tries other magnetic orders in r²SCAN only. PBEsol and RPBE use r²SCAN's structures, scaled evenly to their own mean volume of the two leads."}, "checks_and_errors": {"resistance": "This method missed its lab check. On sharp joins of 27 pairs of elemental metals, the main method differed from the resistances measured in cold, mostly sputtered multilayers by a factor of 1.8 on average, with 16 too high, and several off by over threefold. A magnet counted by a quarter of the sum of its two spins' resistances. Without the 4 pairs that mix most in those samples the mean factor was 1.6. Where two pairs' measurements differ by over 75%, it ordered them rightly 83% of the time. Through a layer of h-BN it was many orders of magnitude under the one measurement, whose transferred sheet may not have been in clean contact. We found no usable measurement for a conducting liner, a residue or a compound's join. As a second code, SIESTA with TBtrans repeated 88 of our smaller junctions in PBEsol, on the same structures and by the same formula. Of those, 53 had a liner or residue, and 81 were drawn at random. It gave no result on 2 more. It hadn't finished 2 more. Our DFT code's whole resistance differed from SIESTA's by a median 1.9%, and by at most 17%.", "adhesion": "Works of adhesion missed our lab check, on 12 similar pairs, nearly all with Cu. Clean cells at 0 K differed from the measurements, most of which were made hot, by 99% of their size on average (10 too high).", "our_tests_of_these_stacks": "In 12 stacks, longer leads with refined k-points moved the resistance by under 4%, but by 9% through graphene. In eight, denser k-points moved the work by under 1%. The structure is far less sure. Nearly tied forms have differed twofold in resistance. In ten such joins a repeat of 1.6 to 2 times the area, with nearly the same amount, changed the resistance by a median 11% and by up to 33%. It changed the work by a median 11% and by up to 43%, except that the weakest join's doubled. Those changes include any misses of the searches. In 12 drawn at random, a search of twice the effort from another seed ended over 0.01 J/m² lower twice and higher twice, by up to 0.09 J/m² (about 4% of a typical work). ", "limits": "A join with foreign atoms is in the lowest form that was found with the conductors' faces free to rearrange, and not as a process would leave it. Leads of one conductor are aligned or twinned, so their clean join has no ordinary grain boundary and little or no resistance, whereas two conductors' has its own. The repeat is too small for wide islands. Semilocal functionals can make an oxide or a halide conduct too well."}, "layers_in_r²SCAN": {"lower CoSi2": {"crystal": "fluorite", "surface_cells": 5, "principal_strains_in_the_plane_percent": [0.0, 0.0], "strain_along_the_normal_percent": 0.0}, "O": {"atoms": {"O": 9}, "atoms_per_nm2": 14.7, "range_of_their_heights_A": 1.73}, "upper CoSi2": {"crystal": "fluorite", "surface_cells": 5, "principal_strains_in_the_plane_percent": [0.0, 0.0], "strain_along_the_normal_percent": 0.0, "least_angle_between_its_closest_rows_and_those_of_the_crystal_below_deg": 0, "orientation": "the lower lead's, turned by 180° about the normal"}, "the_conductor's_atoms_at_the_join_beyond_two_perfect_faces": 15}, "resistance": {"by_method": {"r²SCAN": {"specific_resistance_fOhm_m2": 52.8, "conductance_per_fOhm_m2": 0.01851, "perfect_crystal's_ballistic_conductance_per_fOhm_m2": 0.828, "percent_of_channels_reflected": 97.8, "change_in_the_resistance_on_every_other_k_point_percent": 0.2}, "PBEsol": {"specific_resistance_fOhm_m2": 42.9, "conductance_per_fOhm_m2": 0.02268, "perfect_crystal's_ballistic_conductance_per_fOhm_m2": 0.836, "percent_of_channels_reflected": 97.3, "change_in_the_resistance_on_every_other_k_point_percent": -0.5}, "LAK": {"specific_resistance_fOhm_m2": 61.3, "conductance_per_fOhm_m2": 0.01598, "perfect_crystal's_ballistic_conductance_per_fOhm_m2": 0.818, "percent_of_channels_reflected": 98.0, "program's_estimate_of_the_k_sum's_error_in_the_conductance_percent": 0.9}}, "range_across_methods_as_percent_of_their_mean": 35.2, "what_it_adds_to_a_via_of_10_by_10_nm_in_r²SCAN_ohm": 528}, "adhesion": {"the weakest cut": {"work_of_separation_J_m2": {"r²SCAN": 1.17, "PBEsol": 1.11, "RPBE": 0.69}, "O_atoms_on_each_half": {"lower": 9, "upper": 0}, "outer_layers_of_each_relaxed_half_ending_at_its_face": {"lower": "3 Co / 8 O + 8 Si (over 2.6 Å) / 1 O", "upper": "5 Si / 5 Co / 5 Si / 2 Co / 2 Si"}, "work_functions_of_the_parted_faces_in_r²SCAN_eV": {"lower half": 4.61, "upper half": 4.91}}}, "the_last_work_in_two_codes_by_r²SCAN_on_the_relaxation's_k_points_J_m2": {"VASP": 1.2, "our DFT code": 1.17}, "other_low_forms": [{"r²SCAN_energy_over_the_given_form_J_m2": 0.082, "r²SCAN_specific_resistance_fOhm_m2": 55.5}, {"upper_lead's_orientation": "turned by 180° about the normal from the given form's", "r²SCAN_energy_over_the_given_form_J_m2": 0.094, "the_conductor's_atoms_at_the_join_beyond_two_perfect_faces": 9, "r²SCAN_specific_resistance_fOhm_m2": 34.5, "doubts": ["Some of these results are doubtful; see the notes after them."], "notes_on_the_results": {"doubts": ["In r²SCAN: a crystal's potential in the slab strays from its bulk's by over 0.15 eV somewhere, so the slab may be too short."]}}], "with_copper_for_comparison": {"Cu(111) | about 15 O atoms per nm² | Cu(111)": {"specific_resistance_fOhm_m2": {"r²SCAN": 2.24, "PBEsol": 2.09, "LAK": 2.35}, "work_of_separation_J_m2": {"r²SCAN": 0.81, "PBEsol": 0.86}, "notes": ["On parting, 12 Cu of the leads moved by over 1 Å (up to 3.9), and the work includes whatever that rebuilding gains."]}}, "bonds_and_charges_in_r²SCAN": {"O": {"its_atoms": {"O": {"atoms": 9}}, "their_neighbours": {"O-O": {"shortest_A": 2.46}, "O-Si": {"shortest_A": 1.6, "within_2.12_A": {"for_each_atom": 2.1, "mean_A": 1.66}}, "O-Co": {"shortest_A": 2.11, "within_2.35_A": {"for_each_atom": 0.1, "mean_A": 2.11}}}, "the_leads'_atoms_within_its_range_of_heights": {"Si": {"atoms": 5}}, "the_leads'_atoms_that_it_touches_beyond_that_range": {"Si": {"atoms": 3}, "Co": {"atoms": 1}}}, "the leads' deeper relaxed planes": {"lower CoSi2": {"Si": {"atoms": 15}, "Co": {"atoms": 5}}, "upper CoSi2": {"Si": {"atoms": 15}, "Co": {"atoms": 5}}}}, "notes": ["From the bottom up, the repeat's layers of atoms around the O are 5 Si / 5 Co + 5 Si (over 0.8 Å) / 3 Co / 3 Si / 9 O + 5 Si (over 1.7 Å) / 2 Si / 2 Co / 5 Co + 5 Si (over 0.9 Å) / 5 Si, with 1.2, 1.2, 0.8, 1.7, 1.8, 0.9, 1.1 and 1.2 Å between their mean heights. The plane there that the fewest bonds between the leads' atoms cross has 6% as many as in the lower crystal, counting a bond as fading from 2.37 to 2.65 Å.", "On parting, 4 Si of the leads moved by over 1 Å (up to 2.7), and the work includes whatever that rebuilding gains."], "structure": {"about": "The relaxed slab. Its first 30 atoms and its next 30 are perfect crystal, which the lower and the upper lead continue.", "cell_A": [[6.5102, 0.0, 0.0], [-3.2551, 9.3966, 0.0], [0.0, 0.0, 42.0]], "atoms_A": [["Si", 2.17, 7.517, 11.103], ["Si", 5.425, 1.879, 11.103], ["Si", -1.085, 5.638, 11.103], ["Si", 2.17, 0.0, 11.103], ["Si", 2.17, 3.759, 11.103], ["Co", 1.085, 5.638, 10.336], ["Co", 4.34, 0.0, 10.336], ["Co", 4.34, 3.759, 10.336], ["Co", -2.17, 7.517, 10.336], ["Co", 1.085, 1.879, 10.336], ["Si", 3.255, 5.638, 9.569], ["Si", 0.0, 0.0, 9.569], ["Si", 0.0, 3.759, 9.569], ["Si", 0.0, 7.517, 9.569], ["Si", 3.255, 1.879, 9.569], ["Si", 4.34, 0.0, 8.034], ["Si", 4.34, 3.759, 8.034], ["Si", -2.17, 7.517, 8.034], ["Si", 1.085, 1.879, 8.034], ["Si", 1.085, 5.638, 8.034], ["Co", 0.0, 7.517, 7.267], ["Co", 3.255, 1.879, 7.267], ["Co", 3.255, 5.638, 7.267], ["Co", 0.0, 0.0, 7.267], ["Co", 0.0, 3.759, 7.267], ["Si", 2.17, 7.517, 6.5], ["Si", 5.425, 1.879, 6.5], ["Si", -1.085, 5.638, 6.5], ["Si", 2.17, 0.0, 6.5], ["Si", 2.17, 3.759, 6.5], ["Si", 1.69, 1.261, 30.097], ["Si", -1.565, 6.899, 30.097], ["Si", 4.945, 3.141, 30.097], ["Si", 1.69, 8.779, 30.097], ["Si", 1.69, 5.02, 30.097], ["Co", 3.86, 1.261, 30.864], ["Co", 0.605, 6.899, 30.864], ["Co", 0.605, 3.141, 30.864], ["Co", -2.65, 8.779, 30.864], ["Co", 3.86, 5.02, 30.864], ["Si", -0.48, 8.779, 31.631], ["Si", -0.48, 5.02, 31.631], ["Si", 6.03, 1.261, 31.631], ["Si", 2.775, 6.899, 31.631], ["Si", 2.775, 3.141, 31.631], ["Si", 0.605, 3.141, 33.166], ["Si", -2.65, 8.779, 33.166], ["Si", 3.86, 5.02, 33.166], ["Si", 3.86, 1.261, 33.166], ["Si", 0.605, 6.899, 33.166], ["Co", 2.775, 3.141, 33.933], ["Co", -0.48, 8.779, 33.933], ["Co", -0.48, 5.02, 33.933], ["Co", 6.03, 1.261, 33.933], ["Co", 2.775, 6.899, 33.933], ["Si", 1.69, 1.261, 34.7], ["Si", -1.565, 6.899, 34.7], ["Si", 4.945, 3.141, 34.7], ["Si", 1.69, 8.779, 34.7], ["Si", 1.69, 5.02, 34.7], ["Si", 4.229, 3.718, 17.23], ["Si", -2.099, 7.574, 17.11], ["Si", 1.128, 1.877, 17.081], ["Si", -0.319, 3.658, 18.881], ["Si", 0.997, 9.375, 17.212], ["Co", 3.257, 1.879, 16.476], ["Co", 3.234, 5.65, 16.645], ["Co", 6.481, 0.012, 16.459], ["Co", -0.02, 3.72, 16.553], ["Co", 0.015, 7.504, 16.526], ["Si", 5.41, 1.879, 15.604], ["Si", -1.089, 5.621, 15.643], ["Si", 2.183, -0.001, 15.659], ["Si", 2.157, 3.786, 15.712], ["Si", 2.156, 7.507, 15.641], ["Si", 3.249, 5.639, 14.209], ["Si", -0.004, 0.002, 14.13], ["Si", -0.005, 3.758, 14.176], ["Si", 0.003, 7.517, 14.18], ["Si", 3.248, 1.886, 14.163], ["Co", 2.161, 3.775, 13.44], ["Co", 2.173, 7.502, 13.406], ["Co", 5.425, 1.888, 13.385], ["Co", -1.094, 5.64, 13.425], ["Co", 2.172, -0.004, 13.404], ["Si", 4.326, 3.766, 12.635], ["Si", -2.168, 7.511, 12.634], ["Si", 1.096, 1.889, 12.638], ["Si", 1.075, 5.638, 12.633], ["Si", 4.34, -0.005, 12.638], ["Si", 0.579, 6.903, 23.905], ["Si", 0.634, 3.205, 24.041], ["Si", -2.628, 8.776, 24.057], ["Si", 2.915, 6.761, 22.338], ["Si", 3.783, 1.252, 24.16], ["Co", 2.751, 6.912, 24.663], ["Co", 2.778, 3.149, 24.744], ["Co", -0.486, 8.759, 24.724], ["Co", -0.478, 5.033, 24.731], ["Co", 6.008, 1.259, 24.53], ["Si", 1.686, 5.062, 25.588], ["Si", 1.664, 1.272, 25.502], ["Si", -1.6, 6.867, 25.594], ["Si", 4.954, 3.153, 25.509], ["Si", 1.684, 8.766, 25.486], ["Si", -0.482, 8.786, 27.023], ["Si", -0.477, 5.018, 27.035], ["Si", 6.02, 1.268, 26.995], ["Si", 2.769, 6.91, 27.031], ["Si", 2.779, 3.142, 27.034], ["Co", 1.693, 8.795, 27.769], ["Co", 1.697, 5.026, 27.811], ["Co", 1.67, 1.262, 27.777], ["Co", -1.569, 6.905, 27.808], ["Co", 4.952, 3.134, 27.786], ["Si", 0.608, 6.914, 28.566], ["Si", 0.605, 3.143, 28.568], ["Si", -2.656, 8.787, 28.565], ["Si", 3.869, 5.014, 28.567], ["Si", 3.846, 1.263, 28.549], ["Si", 1.85, 7.685, 20.276], ["Si", 4.481, 1.349, 20.055], ["O", 2.853, 1.526, 20.039], ["Si", -1.043, 6.912, 21.127], ["O", 0.265, 3.853, 20.389], ["Co", -1.602, 6.889, 23.253], ["Si", 1.344, 4.881, 21.103], ["Co", 1.748, 5.033, 23.244], ["Co", 5.395, 1.831, 18.036], ["Si", 0.093, 0.099, 18.675], ["O", 1.484, 9.215, 20.757], ["Si", 1.648, 0.492, 20.309], ["Si", -0.437, 1.577, 22.431], ["O", -1.758, 6.074, 19.855], ["O", 0.576, 6.493, 20.626], ["O", 0.835, 1.064, 21.584], ["Si", 3.342, 5.82, 18.981], ["O", 2.532, 4.79, 19.951], ["Co", 2.338, 7.58, 18.096], ["O", -1.004, 8.437, 20.582], ["O", 4.96, 2.178, 21.419], ["Co", -1.067, 5.502, 17.944], ["Si", 3.927, 4.918, 23.87], ["Si", 1.074, 5.665, 17.219]]}, "run_times": ["r²SCAN relaxation of a bulk crystal, in our DFT code (3 atoms): 11 s on 16 vCPUs (AMD EPYC).", "r²SCAN relaxation of the bulk crystals on their common plane lattice, in our DFT code (3 atoms): 12 s on 16 vCPUs (AMD EPYC).", "search for the stack's forms with the learned potentials PET-MAD-XS and PET-MAD, 4 runs (135 to 144 atoms): 3,021 to 7,252 s each on 16 vCPUs (AMD EPYC).", "r²SCAN relaxation of the stack, in our DFT code, 13 runs (129 to 144 atoms): 25 to 49 s each on one H200.", "r²SCAN single point of a strained bulk crystal, in our DFT code (3 atoms): 14 s on 16 vCPUs (AMD EPYC).", "r²SCAN relaxation of the stack, in our DFT code (135 atoms): 36 s on one H100.", "r²SCAN single point, in our DFT code, 3 runs (138 to 144 atoms): 57 to 72 s each on one H200.", "search for the weakest cut with the learned potentials PET-MAD-XS and PET-MAD, 2 runs (144 atoms): 654 to 941 s each on 16 vCPUs (AMD EPYC, Intel Xeon).", "r²SCAN relaxation of one of the parted halves, in our DFT code, 10 runs (63 to 81 atoms): 9 to 23 s each on one H200.", "r²SCAN single point, in our DFT code, 2 runs (64 to 80 atoms): 891 to 897 s each on 16 vCPUs (AMD EPYC).", "PBEsol relaxation of a bulk crystal, in our DFT code (3 atoms): 7 s on 16 vCPUs (Intel Xeon).", "PBEsol single point, in our DFT code, 2 runs (64 to 80 atoms): 295 to 384 s each on 16 vCPUs (AMD EPYC).", "RPBE relaxation of a bulk crystal, in our DFT code (3 atoms): 9 s on 16 vCPUs (AMD EPYC).", "RPBE single point, in our DFT code, 2 runs (64 to 80 atoms): 302 to 362 s each on 16 vCPUs (AMD EPYC).", "r²SCAN relaxation of one of the parted halves, in our DFT code (64 atoms): 12 s on one H100.", "PBEsol single point, in our DFT code (144 atoms): 36 s on one H200.", "RPBE single point, in our DFT code (144 atoms): 39 s on one H200.", "r²SCAN transmission in our DFT code, 3 runs (228 to 234 atoms): 75 to 84 s each on one H200.", "PBEsol transmission in our DFT code (234 atoms): 69 s on one H200.", "LAK transmission in our DFT code, 2 runs (234 atoms): 99 to 183 s each on one H200."]}